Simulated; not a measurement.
{"formula": "C16H13BBrNO2", "space_group": "P2_1", "property": "orbital make-up of the electronic states", "method": {"name": "r²SCAN+rVV10, with Löwdin's projections of the states", "program": "our DFT code", "known_error": "In our tests on 61 crystals, our DFT code and VASP agreed within 0.05 eV on a centre and 1 point on a share nine times in ten, but another choice of orbitals often changes a share by 10 to 60% of itself, and typically moves a centre by 0.1 eV, or by 0.3 for an early metal's d and 0.7 for a metal's p."}, "notes": ["Our DFT code projects the states on free atoms' orbitals, made orthogonal by Löwdin's method, and our own script averages over energy, so counts and shares are approximate.", "A shell's centre is the mean energy of the middle 80% of its filled states, over all its element's atoms, and its marks are the means around their 10% and 90% points. Its count includes its share of the bonds, so a formally empty shell has one too.", "What a shell has below the lowest energy that is counted, as in the 2s bands of N, O and F, is left out, so its count can be short.", "Energies are from the valence-band top, and states are counted down to −12 eV. A shell may have gaps between its marks, so its centre is a mean and needn't be a level. Weight in a distant band can pull a mark far out, and the centre too.", "The shares of the highest filled and the lowest empty state are means over any states that are degenerate with them. Those within 0.3 eV can differ, since a flatter band nearby can outweigh that state.", "The rest of the states lies in shells that aren't named, such as most elements' outer s, or in no orbital, as between the atoms.", "These states are calculated without spin–orbit coupling, which would split Br 4p.", "The remaining notes are on the crystal's structure and ground state.", "In a crystal of molecules, the gap in r²SCAN+rVV10 was typically 35 to 45% narrower than by G₀W₀ in our tests."], "values": {"filled_shells": {"C 2p": {"electrons_per_atom": 2.8, "centre_eV": -4.61, "lower_mark_eV": -9.1, "upper_mark_eV": -0.9}, "H 1s": {"electrons_per_atom": 0.7, "centre_eV": -5.32, "lower_mark_eV": -9.5, "upper_mark_eV": -2.5}, "B 2p": {"electrons_per_atom": 1.3, "centre_eV": -4.75, "lower_mark_eV": -9.0, "upper_mark_eV": -2.5}, "O 2p": {"electrons_per_atom": 4.6, "centre_eV": -4.21, "lower_mark_eV": -8.3, "upper_mark_eV": -1.4}, "N 2p": {"electrons_per_atom": 3.6, "centre_eV": -2.93, "lower_mark_eV": -8.8, "upper_mark_eV": -0.4}, "Br 4p": {"electrons_per_atom": 5.0, "centre_eV": -2.28, "lower_mark_eV": -5.3, "upper_mark_eV": -0.7}}, "shares_within_0.3_eV_of_the_valence_band_top_percent": {"C 2p": 85, "N 2p": 4, "H 1s": 3, "Br 4p": 3, "O 2p": 3, "the rest": 2}, "shares_within_0.3_eV_of_the_conduction_band_bottom_percent": {"C 2p": 80, "N 2p": 8, "H 1s": 3, "O 2p": 3, "B 2p": 1, "the rest": 5}, "shares_of_the_highest_filled_state_percent": {"C 2p": 85, "H 1s": 5, "Br 4p": 3, "N 2p": 3, "O 2p": 2, "the rest": 1}, "shares_of_the_lowest_empty_state_percent": {"C 2p": 79, "N 2p": 9, "H 1s": 3, "O 2p": 2, "the rest": 6}}, "structure": {"cell": {"a": 4.061, "b": 10.594, "c": 15.76, "beta": 93.78}, "sites": [["C", "2a", -0.0262, 0, 0.1681], ["C", "2a", 0.0594, 0.2696, 0.8083], ["C", "2a", -0.0009, 0.6485, 0.1628], ["C", "2a", 0.0393, 0.8711, 0.1424], ["C", "2a", 0.1866, 0.5269, 0.7629], ["C", "2a", 0.2061, 0.9468, 0.5457], ["C", "2a", 0.2195, 0.2899, 0.7262], ["C", "2a", 0.1599, 0.6322, 0.0885], ["C", "2a", 0.2104, 0.8417, 0.4919], ["C", "2a", 0.2576, 0.7388, 0.0445], ["C", "2a", 0.3111, 0.4282, 0.7058], ["C", "2a", 0.3668, 0.9453, 0.6261], ["C", "2a", 0.3862, 0.7348, 0.5207], ["C", "2a", 0.4316, 0.728, 0.9642], ["C", "2a", 0.4514, 0.2307, 0.3989], ["C", "2a", 0.5329, 0.8362, 0.6527], ["H", "2a", 0.0797, 0.0673, 0.8018], ["H", "2a", 0.0718, 0.0309, 0.5248], ["H", "2a", 0.0645, 0.0739, 0.1283], ["H", "2a", 0.23, 0.6238, 0.7446], ["H", "2a", 0.2081, 0.5387, 0.0642], ["H", "2a", 0.3599, 0.0267, 0.6674], ["H", "2a", 0.2703, 0.7593, 0.9099], ["H", "2a", 0.3151, 0.1474, 0.3774], ["H", "2a", 0.3539, 0.2904, 0.0327], ["H", "2a", 0.4374, 0.2296, 0.7243], ["H", "2a", 0.3956, 0.6523, 0.4801], ["H", "2a", 0.5088, 0.6314, 0.9526], ["H", "2a", 0.4217, 0.9381, 0.2965], ["B", "2a", 0.0137, 0.8465, 0.4046], ["O", "2a", 0.0054, 0.7514, 0.3453], ["O", "2a", 0.1682, 0.4503, 0.6205], ["N", "2a", 0.1952, 0.856, 0.0707], ["Br", "2a", 0.2645, 0.3318, 0.235]], "relaxed_in": "r²SCAN+rVV10", "starting_structure": "a measured one from the Crystallography Open Database"}, "ground_state": {"method": "r²SCAN+rVV10", "program": "our DFT code", "energy_above_hull_meV_per_atom": 265, "magnetic_order": "none"}, "notes_on_the_results": {"notes": ["The remaining notes are on the crystal's structure and ground state.", "Its volume ends 8% smaller than in the measured structure from which it began. The calculation leaves out thermal and zero-point expansion."]}, "run_times": {"this_property": ["Our DFT code, r²SCAN+rVV10 single point with density of states (68 atoms, 54 k-points, 336-point k-mesh for the density of states): 2.7 min on 16 vCPUs (AMD EPYC)."]}}